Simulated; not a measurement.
{"formula": "Ba2Ir12Si7", "space_group": "P-6", "property": "Mössbauer parameters", "of": {"nucleus": "193Ir"}, "method": {"name": "r²SCAN", "program": "dft", "known_error": "These runs use's own PAW data, which differ from the ground state's."}, "notes": ["Spin–orbit coupling is left out, which can move the gradients at and beside Ir. In our tests it moved some heavy elements' by next to nothing, and Bi's in Bi₂Se₃ by over half."], "values": {"sites": {"Ir1": {"isomer_shift_mm_per_s": -0.28, "quadrupole_splitting_mm_per_s": -2.69, "Vzz_1e21_V_per_m2": -17.4, "asymmetry": 0.04, "Vzz_axis": "at right angles to c (towards a neighbouring Si)"}, "Ir2": {"isomer_shift_mm_per_s": -0.17, "quadrupole_splitting_mm_per_s": -0.94, "Vzz_1e21_V_per_m2": -5.93, "asymmetry": 0.39, "Vzz_axis": "at right angles to c"}, "Ir3": {"isomer_shift_mm_per_s": -0.35, "quadrupole_splitting_mm_per_s": -1.92, "Vzz_1e21_V_per_m2": -12.1, "asymmetry": 0.45, "Vzz_axis": "at right angles to c (towards a neighbouring Si)"}, "Ir4": {"isomer_shift_mm_per_s": -1.27, "quadrupole_splitting_mm_per_s": -1.84, "Vzz_1e21_V_per_m2": -11.2, "asymmetry": 0.62, "Vzz_axis": "at right angles to c"}}, "mean_isomer_shift_mm_per_s": -0.52}, "structure": {"cell": {"a": 9.861, "c": 3.912}, "sites": [["Ba", "1a", 0, 0, 0], ["Ba", "1d", "1/3", "2/3", 0.5], ["Ir", "3j", 0.1023, 0.3924, 0], ["Ir", "3j", 0.4004, 0.2154, 0], ["Ir", "3k", 0.0507, 0.7689, 0.5], ["Ir", "3k", 0.5364, 0.0974, 0.5], ["Si", "1e", "2/3", "1/3", 0], ["Si", "3j", 0.0652, 0.6243, 0], ["Si", "3k", 0.2727, 0.0407, 0.5]], "relaxed_in": "r²SCAN", "starting_structure": "a calculated one from the Alexandria database"}, "ground_state": {"method": "r²SCAN", "program": "dft", "energy_above_hull_meV_per_atom": 72, "magnetic_order": "none"}, "notes_on_the_results": {"notes": ["The parameters are for atoms at rest. Velocities are for the γ ray of 73 keV. The splitting has the sign of eQVzz, for the ground level's tabulated quadrupole moment Q of +751 mb (Stone, IAEA, INDC(NDS)-0833, 2021). A site's number counts its element's sites in the structure's order.", "By Löwdin's projections in the DFT code, Ir1's d orbitals hold 8.07 electrons, and dxy + dx²−y² − (dxz + dyz)/2 − dz² is 0.00, with z along the axis of Vzz; Ir3's d orbitals hold 8.07 electrons, and dxy + dx²−y² − (dxz + dyz)/2 − dz² is +0.10, with z along the axis of Vzz; Ir4's d orbitals hold 8.07 electrons, and dxy + dx²−y² − (dxz + dyz)/2 − dz² is +0.05, with z along the axis of Vzz. These counts move charge from anions to cations, so they compare only between sites with like neighbours, and to about 0.03 electron. A positive imbalance makes Vzz more positive, but uneven p orbitals, which aren't counted, often outweigh it.", "The isomer shift is against Ir metal, from the density at the nucleus by a straight line that is fitted to the measured shifts of 7 sites. So few sites make the known error itself unsure, and five of them are complex ions, which we calculated in salts of our own choice."]}, "run_times": {"this_property": ["r²SCAN single point with electric field gradients (21 atoms, 784 k-points): 12 min on 4 vCPUs (Intel Xeon).", "r²SCAN single point with electric field gradients on a coarser k-mesh as a check (21 atoms, 325 k-points): 2.3 min on 4 vCPUs (Intel Xeon).", "r²SCAN single point (21 atoms, 325 k-points): 41 s on 16 vCPUs (Intel Xeon).", "Together these used 69 vCPU-minutes."]}}